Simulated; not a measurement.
{"formula": "MgRh2PtB", "space_group": "P4/mmm", "property": "Bader charges", "method": {"name": "r²SCAN, with Bader's analysis of the density", "program": "our DFT code", "known_error": "In our tests on over 100 crystals, our DFT code's and VASP's mean charges of an element differed by 0.01 e in the median, and by about 0.3 e at most, in perchlorates, where our DFT code's match a calculation with all the electrons."}, "notes": ["A Bader charge is not an oxidation state: in a salt it's usually smaller, and in an alloy it also counts how the atoms share the space.", "Our own script averages the atoms' charges, and gives any maximum of the density on a bond between two like atoms of a non-metal or metalloid to those atoms.", "Electrons between the atoms, as in an electride, count as an atom's unless the density has a maximum there.", "The values leave out spin–orbit coupling."], "caution": "The crystal's structure or ground state is in some doubt; see the notes after the results.", "values": {"mean_charges_e": {"Mg": 1.64, "Rh": -0.45, "Pt": -0.86, "B": 0.12}, "mean_basin_volumes_Å3": {"Mg": 5.6, "Rh": 18.2, "Pt": 21.1, "B": 5.6}}, "structure": {"cell": {"a": 4.094, "c": 4.108}, "sites": [["Mg", "1a", 0, 0, 0], ["Rh", "2e", 0, 0.5, 0.5], ["Pt", "1c", 0.5, 0.5, 0], ["B", "1d", 0.5, 0.5, 0.5]], "relaxed_in": "r²SCAN", "starting_structure": "a calculated one from the Alexandria database"}, "ground_state": {"method": "r²SCAN", "program": "our DFT code", "energy_above_hull_meV_per_atom": 55, "magnetic_order": "ferromagnetic", "kind_of_order_is_decided_in_this_method": false}, "notes_on_the_results": {"notes": ["The remaining notes are on the crystal's structure and ground state.", "The magnetic order is undecided, since the lowest states are too close to rank with confidence. DFT often gives a metal weak moments that the real one lacks, so this one's may not be real."]}, "run_times": {"this_property": ["Our DFT code, r²SCAN single point with Bader charges (5 atoms, 1,296 k-points, spin-polarised): 79 s on 4 vCPUs (AMD EPYC)."]}}